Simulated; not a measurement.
{"formula": "Hf5Ge2Sb2", "space_group": "Cmce", "property": "Bader charges", "method": {"name": "r²SCAN, with Bader's analysis of the density", "program": "our DFT code", "known_error": "In our tests on over 100 crystals, our DFT code's and VASP's mean charges of an element differed by 0.01 e in the median, and by about 0.3 e at most, in perchlorates, where our DFT code's match a calculation with all the electrons."}, "notes": ["Sites are numbered by element in the order of the structure's list, and are given only where an element's atoms differ by 0.05 e or more.", "A Bader charge is not an oxidation state: in a salt it's usually smaller, and in an alloy it also counts how the atoms share the space.", "Our own script averages the atoms' charges, and gives any maximum of the density on a bond between two like atoms of a non-metal or metalloid to those atoms.", "Electrons between the atoms, as in an electride, count as an atom's unless the density has a maximum there.", "The values leave out spin–orbit coupling."], "structure": {"cell": {"a": 14.078, "b": 7.289, "c": 7.237}, "sites": [["Hf", "4a", 0, 0, 0], ["Hf", "16g", 0.1265, 0.1605, 0.3349], ["Ge", "8f", 0, 0.1339, 0.6318], ["Sb", "8d", 0.2061, 0, 0]], "relaxed_in": "r²SCAN", "starting_structure": "a calculated one from the Alexandria database"}, "values": {"mean_charges_e": {"Hf": 1.3, "Ge": -1.67, "Sb": -1.58}, "charges_of_unlike_sites_e": {"Hf1": 1.1, "Hf2": 1.35}, "mean_basin_volumes_Å3": {"Hf": 15.9, "Ge": 22.4, "Sb": 30.7}}, "ground_state": {"method": "r²SCAN", "program": "our DFT code", "energy_above_hull_meV_per_atom": 11, "magnetic_order": "none"}, "run_times": {"this_property": ["Our DFT code, r²SCAN single point with Bader charges (18 atoms, 256 k-points): 50 s on 16 vCPUs (Intel Xeon)."]}}